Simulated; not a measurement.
{"material": "amorphous Si₉₂Zr₈ oxide", "family": "silicate glasses and oxynitrides", "design": {"base": "Si", "second": "Zr", "second_percent": 8, "third": null, "third_percent": 0, "fourth": null, "fourth_percent": 0, "nitrogen": 0}, "nominal_atomic_percent": {"O": 66.67, "Si": 30.67, "Zr": 2.67}, "method": "One cell of this glass, which learned potentials quenched from the melt and DFT then relaxed. One cell's values scatter about the glass's. Springs kept the hot anions from pairing. So fast a quench leaves more disorder than a real glass has, and the composition may really crystallise or unmix. VASP then calculated the cells in r²SCAN+rVV10 at one k-point, without spin. A cell counts as relaxed if no force is over 0.15 eV/Å. A learned potential proposes how the ions follow a strain or a field, and directions in which it slides are pinned. That can leave one cell's modulus a fifth too high. The moduli are Voigt's averages, an upper bound. Neighbours are counted within 1.32 times the cation's usual distance to its three nearest anions, and their means are over the cations. The mean bond length averages each kind of bond's median. The formation energy is from the elements' crystals and molecules, whose runs had their own cutoff and k-meshes, with no correction. The electrons' responses are plain r²SCAN's. The spectrum is of independent electrons on a finer mesh, with the empty bands raised by HSE06's shift. Tauc's line is fitted where α is 30,000 to 100,000 per cm, and no gap is given where it ends well below the cells' lowest transitions. The index is at 633 nm, from ε∞ in a finite field, with that spectrum's dispersion.", "check_against_measurements": {"summary": "Against measurements on dense films and bulk glasses of oxides and oxynitrides, this method's mean error, and its root-mean-square error in a change, were: density 1% low and 5% (45 cases); Young's modulus 18% low and 21% (29 cases); index 1% high and 3% (34 cases); dielectric constant κ 3% low and 37% (76 cases); Tauc gap 13% low and 23% (31 cases, and 1 with no value). Over amorphous materials of all sorts, they were 1% high and 2% for 50 bond lengths, and 1% high and 13% for 53 coordination numbers. No formation energy or thermal conductivity was compared.", "properties": {"density": {"bar": "met", "least_change_taken_as_resolved": "12%"}, "Young's modulus": {"bar": "missed, with an error in a change of 21% (23% among films), against a bar of 11% and 64% for predicting no change", "least_change_taken_as_resolved": "26%"}, "refractive index": {"bar": "missed, with an error in a change of 4.1% among films, against a bar of 3.5% and 19% for predicting no change", "least_change_taken_as_resolved": "7%"}, "dielectric constant κ": {"bar": "missed, with an error in a change of 37% (45% among films), against a bar of 15% and 90% for predicting no change", "least_change_taken_as_resolved": "57%"}, "Tauc gap": {"bar": "missed, with an error in a change of 23%, against a bar of 9% and 39% for predicting no change", "least_change_taken_as_resolved": "26%"}, "mean bond length": {"bar": "missed, with an error in a change of 2.7% among films, against a bar of 2% and 22% for predicting no change", "least_change_taken_as_resolved": "4%"}, "mean coordination number": {"bar": "missed, with an error in a change of 13% (15% among films), against a bar of 10% and 69% for predicting no change", "least_change_taken_as_resolved": "17%"}}}, "atoms_in_the_cell": {"O": 66, "Si": 31, "Zr": 2}, "density_g_per_cm3": 2.374, "youngs_modulus_gpa": 70.374, "mean_coordination": 4.061, "mean_bond_length_angstrom": 1.649, "formation_energy_ev_per_atom": -3.004, "static_dielectric_constant": 3.991, "refractive_index": 1.495, "tauc_gap_ev": 7.244, "bulk_modulus_gpa": 38.511, "shear_modulus_gpa": 29.434, "electronic_dielectric_constant": 2.208, "hse06_gap_between_levels_at_gamma_ev": 6.996, "failures": [], "structure_from_the_learned_potential": {"cubic_cell_side_angstrom": 11.401, "positions_angstrom": {"O": [[3.084, 10.151, 4.578], [0.377, 10.57, 1.025], [7.265, 2.447, 8.029], [9.352, 5.513, 2.788], [2.302, 7.077, 9.021], [4.784, 2.728, 8.964], [9.02, 9.178, 1.032], [1.414, 3.959, 3.776], [10.393, 10.987, 10.294], [2.622, 2.636, 10.429], [5.078, 8.938, 3.031], [2.356, 5.411, 1.862], [7.958, 10.156, 10.093], [8.667, 8.71, 6.489], [5.854, 6.368, 3.219], [4.759, 11.248, 0.198], [11.4, 2.536, 10.213], [1.445, 7.19, 0.139], [0.349, 0.762, 6.988], [4.861, 6.15, 8.782], [0.641, 4.73, 11.359], [3.747, 5.059, 4.101], [5.571, 2.243, 4.12], [9.414, 4.12, 10.976], [1.004, 1.714, 1.115], [2.883, 9.19, 2.064], [3.244, 5.468, 10.831], [9.389, 11.231, 7.888], [3.12, 7.599, 4.328], [1.479, 0.332, 10.353], [3.487, 8.673, 10.663], [8.507, 6.53, 5.05], [7.711, 3.056, 5.486], [8.851, 4.525, 7.278], [10.95, 5.511, 4.87], [2.868, 4.483, 8.479], [8.609, 6.009, 9.389], [1.253, 0.16, 3.309], [6.148, 4.532, 7.014], [10.905, 4.822, 8.938], [3.798, 0.689, 3.098], [9.932, 0.24, 5.265], [10.164, 7.844, 3.392], [9.786, 8.847, 8.892], [8.897, 10.125, 3.47], [7.344, 3.62, 2.908], [7.3, 11.245, 0.944], [4.448, 6.423, 6.252], [2.388, 1.262, 5.358], [10.274, 6.844, 7.385], [6.381, 8.863, 0.419], [7.984, 1.166, 3.744], [0.734, 3.291, 6.147], [3.624, 3.161, 2.399], [5.666, 1.851, 1.528], [0.953, 9.222, 10.071], [7.66, 7.912, 2.717], [1.923, 5.688, 5.783], [10.314, 0.785, 2.61], [11.028, 9.575, 6.701], [7.472, 5.733, 0.41], [6.864, 6.965, 7.205], [6.524, 8.305, 5.038], [2.443, 2.051, 7.823], [6.885, 4.045, 9.996], [6.548, 1.48, 10.434]], "Si": [[0.454, 10.566, 10.801], [9.66, 5.576, 8.217], [3.336, 5.828, 9.242], [9.052, 8.782, 2.621], [10.927, 4.069, 10.384], [1.296, 1.837, 10.904], [0.387, 0.476, 2.0], [3.441, 8.958, 3.539], [4.675, 2.003, 2.789], [2.629, 0.245, 4.126], [8.082, 4.984, 10.544], [6.231, 7.889, 3.516], [9.827, 6.349, 4.059], [7.175, 2.522, 4.064], [1.455, 1.865, 6.557], [6.348, 2.659, 9.36], [10.02, 8.455, 7.355], [9.303, 0.256, 3.772], [3.19, 2.951, 8.928], [10.519, 11.159, 6.688], [9.331, 10.355, 9.273], [1.905, 5.66, 0.352], [2.042, 8.067, 10.308], [7.517, 3.649, 6.956], [7.686, 9.802, 0.264], [7.653, 7.602, 5.953], [3.319, 6.214, 5.139], [0.869, 4.599, 5.173], [6.073, 0.772, 0.402], [2.783, 4.374, 3.009], [5.569, 6.003, 7.332]], "Zr": [[7.444, 5.467, 2.335], [4.472, 9.407, 0.756]]}}, "structure_relaxed_by_dft": {"cubic_cell_side_angstrom": 11.384, "positions_angstrom": {"O": [[3.06, 10.123, 4.58], [0.371, 10.55, 1.025], [7.28, 2.436, 8.019], [9.345, 5.504, 2.771], [2.286, 7.055, 9.005], [4.795, 2.711, 8.954], [9.008, 9.145, 1.016], [1.395, 3.953, 3.774], [10.362, 10.976, 10.283], [2.628, 2.631, 10.418], [5.064, 8.952, 3.025], [2.364, 5.414, 1.876], [7.929, 10.14, 10.071], [8.664, 8.698, 6.463], [5.821, 6.374, 3.204], [4.753, 11.233, 0.19], [0.002, 2.528, 10.191], [1.432, 7.181, 0.139], [0.354, 0.761, 6.977], [4.861, 6.155, 8.788], [0.644, 4.712, 11.362], [3.746, 5.014, 4.111], [5.549, 2.253, 4.115], [9.399, 4.122, 10.959], [1.01, 1.712, 1.114], [2.865, 9.161, 2.054], [3.241, 5.463, 10.828], [9.37, 11.219, 7.869], [3.138, 7.564, 4.311], [1.477, 0.323, 10.333], [3.467, 8.672, 10.633], [8.476, 6.515, 5.028], [7.699, 3.069, 5.467], [8.86, 4.515, 7.261], [10.919, 5.496, 4.88], [2.883, 4.471, 8.468], [8.603, 6.011, 9.364], [1.248, 0.158, 3.306], [6.153, 4.525, 7.029], [10.908, 4.826, 8.933], [3.804, 0.66, 3.094], [9.913, 0.249, 5.25], [10.152, 7.834, 3.393], [9.767, 8.837, 8.872], [8.875, 10.117, 3.45], [7.321, 3.63, 2.892], [7.293, 11.216, 0.954], [4.449, 6.395, 6.252], [2.392, 1.271, 5.343], [10.271, 6.837, 7.365], [6.364, 8.834, 0.428], [7.957, 1.172, 3.73], [0.734, 3.284, 6.154], [3.582, 3.125, 2.39], [5.661, 1.846, 1.529], [0.925, 9.202, 10.044], [7.648, 7.906, 2.724], [1.919, 5.678, 5.775], [10.293, 0.797, 2.602], [11.021, 9.568, 6.681], [7.462, 5.759, 0.402], [6.862, 6.962, 7.203], [6.499, 8.296, 5.034], [2.455, 2.038, 7.814], [6.878, 4.049, 9.98], [6.568, 1.48, 10.429]], "Si": [[0.443, 10.546, 10.782], [9.663, 5.57, 8.201], [3.334, 5.819, 9.238], [9.046, 8.77, 2.612], [10.916, 4.063, 10.374], [1.3, 1.831, 10.884], [0.382, 0.478, 1.998], [3.425, 8.937, 3.534], [4.659, 1.991, 2.784], [2.624, 0.238, 4.122], [8.073, 4.993, 10.525], [6.209, 7.893, 3.507], [9.812, 6.335, 4.051], [7.153, 2.531, 4.051], [1.462, 1.861, 6.553], [6.359, 2.653, 9.349], [10.015, 8.446, 7.334], [9.279, 0.266, 3.759], [3.203, 2.939, 8.917], [10.503, 11.149, 6.67], [9.305, 10.345, 9.254], [1.899, 5.653, 0.368], [2.022, 8.055, 10.283], [7.522, 3.643, 6.947], [7.67, 9.774, 0.259], [7.636, 7.594, 5.941], [3.325, 6.186, 5.137], [0.859, 4.589, 5.177], [6.074, 0.77, 0.404], [2.77, 4.353, 3.011], [5.571, 5.997, 7.339]], "Zr": [[7.431, 5.482, 2.328], [4.457, 9.391, 0.749]]}}, "run_times": ["melt and quench on the learned potential PET-MAD-S 1.6 (with VASP's single points, to correct its pressure), 4 runs (99 to 102 atoms): 6,710 to 9,111 s each on 4 vCPUs (AMD EPYC).", "r²SCAN+rVV10 relaxation in VASP, 6 runs (99 to 102 atoms): 283 to 610 s each on 16 vCPUs (AMD EPYC, Intel Xeon).", "r²SCAN response to a field in VASP, 4 runs (99 to 102 atoms): 1,082 to 1,801 s each on 16 vCPUs (AMD EPYC, Intel Xeon).", "r²SCAN response to a field in VASP (again, by damped steps, as the Born charges had missed their sum rule), 2 runs (99 to 102 atoms): 1,993 to 2,353 s each on 16 vCPUs (AMD EPYC).", "r²SCAN+rVV10 force constants in VASP, 4 runs (99 to 102 atoms): 412 to 802 s each on 16 vCPUs (AMD EPYC, Intel Xeon).", "r²SCAN+rVV10 elastic constants in VASP, 6 runs (99 to 102 atoms): 747 to 1,479 s each on 16 vCPUs (AMD EPYC, Intel Xeon).", "HSE06 levels in VASP, 4 runs (99 to 102 atoms): 142 to 215 s each on 16 vCPUs (AMD EPYC, Intel Xeon).", "r²SCAN optical spectrum in VASP, 4 runs (99 to 102 atoms): 450 to 671 s each on 16 vCPUs (AMD EPYC, Intel Xeon).", "melt and quench on the learned potential PET-MAD-S 1.6, 2 runs (99 atoms): 4,479 to 6,339 s each on 4 vCPUs (AMD EPYC)."]}